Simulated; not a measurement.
{"formula": "Mn2NiPt9", "space_group": "P4/mmm", "property": "magnetic ground state among collinear orders", "method": {"name": "r²SCAN", "program": "dft", "known_error": "On metals of V to Ni other than oxides and halides in our tests, it told rightly whether a magnet has a net moment or is an antiferromagnet in 82 of 96, made strong magnets' net moments 14% too large on average, and gave moments to 13 of 22 that have no magnetic order. Its competing phases and elements may have used any of our builds. Put on one zero, their energies agreed within 0.13 meV per atom in nine of ten, but about one magnetic run in fifty ended in another state."}, "notes": ["The moments are spins alone, and a site's is that within a sphere whose radius is about 0.4 of its atom's shortest bond.", "A label such as Pt1 counts that element's sites, in the structure's order.", "The values with spin–orbit coupling rest on a further run, with no atom moved and the spins started along c. All the others leave it out.", "Moments that are too large can reverse the polarisation's sign, as they do in iron.", "In our tests r²SCAN made most magnetic metals' net moments too large, a few by over half. A weak moment can be several times too large, and even a large one may not be real."], "caution": "Some of these results are doubtful; see the notes after them.", "structure": {"cell": {"a": 3.894, "c": 11.682}, "sites": [["Mn", "2g", 0, 0, 0.3313], ["Ni", "1a", 0, 0, 0], ["Pt", "1c", 0.5, 0.5, 0], ["Pt", "2e", 0, 0.5, 0.5], ["Pt", "2h", 0.5, 0.5, 0.332], ["Pt", "4i", 0, 0.5, 0.1642]], "relaxed_in": "r²SCAN", "starting_structure": "a calculated one from the Alexandria database"}, "values": {"magnetic_order": "ferromagnetic", "kind_of_order_is_decided_in_this_method": true, "net_moment_μB_per_formula_unit": 11.0, "magnetisation_T": 0.72, "site_moments_μB": {"Mn": 4.07, "Ni": 1.01, "Pt1": 0.21, "Pt2": 0.24, "Pt3": 0.25, "Pt4": 0.2}, "spin_polarisation_at_fermi_level_percent": -4, "with_spin_orbit": {"sizes_of_spin_moments_μB": {"Mn": 4.05, "Ni": 0.9, "Pt": 0.17}, "net_spin_moment_μB_per_formula_unit": 10.38}, "without_it_on_the_same_k_points": {"sizes_of_spin_moments_μB": {"Mn": 4.07, "Ni": 0.97, "Pt": 0.17}, "net_spin_moment_μB_per_formula_unit": 10.51}, "list_of_orders": [{"order": "parallel spins", "energy_meV_per_magnetic_atom": 0}, {"order": "spins opposed in half of the Mn–Mn pairs at 3.89 Å, none at 3.94 Å and none at 7.74 Å", "energy_meV_per_magnetic_atom": 5.4}, {"order": "spins opposed in none of the Mn–Mn pairs at 3.89 Å, all at 3.94 Å and none at 7.74 Å", "energy_meV_per_magnetic_atom": 9.1}, {"order": "spins opposed in half of the Mn–Mn pairs at 3.89 Å, all at 3.94 Å and none at 7.74 Å", "energy_meV_per_magnetic_atom": 10.2}, {"order": "spins opposed in all of the Mn–Mn pairs at 3.89 Å, none at 3.94 Å and none at 7.74 Å", "energy_meV_per_magnetic_atom": 16.7}]}, "ground_state": {"method": "r²SCAN", "program": "dft", "energy_above_hull_meV_per_atom": 10}, "notes_on_the_results": {"notes": ["By their coarse meshes of k-points, the list's energies can be several meV off.", "The polarisation is averaged over about 0.1 eV, and is negative since it favours the minority spin.", "This is the lowest state found from 14 collinear starts. The list's distances and energies, per Mn or Ni atom, are from rougher runs with fewer k-points, on the structure relaxed from parallel spins. With the two compared states relaxed and with the full k-points, the best other state lies 6.2 meV per Mn or Ni atom higher. The list leaves out further states, from +16.5 up."]}}